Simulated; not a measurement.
{"formula": "La3Mg2Sb6", "space_group": "C2/m", "property": "Mössbauer parameters", "of": {"nucleus": "121Sb"}, "method": {"name": "r²SCAN+rVV10", "program": "dft", "known_error": "In our tests its isomer shifts missed 16 measured ones by 0.5 mm/s on average, and its quadrupole couplings missed 83 measured ones of various elements, three of them Sb's, by 10% in the median."}, "notes": ["The parameters are for atoms at rest. Velocities are for the γ ray of 37.13 keV. The coupling is eQVzz, for the ground level's tabulated quadrupole moment Q of −543 mb (Stone, IAEA, INDC(NDS)-0833, 2021). A site's number counts its element's sites in the structure's order.", "The isomer shift is against InSb, from the density at the nucleus by a straight line that is fitted to the measured shifts of 16 sites. In our tests that line put InSb itself at +0.47 mm/s, and not at zero. How well it ranks similar crystals hasn't been tested.", "Spin–orbit coupling is left out, which can move the gradients at and beside Sb. In our tests it moved some heavy elements' by next to nothing, and Bi's in Bi₂Se₃ by over half.", "Where the asymmetry is near 1, the signs and Vzz's axis say little."], "structure": {"cell": {"a": 23.012, "b": 4.385, "c": 13.208, "beta": 101.02}, "sites": [["La", "4i", 0.109, 0, 0.866], ["La", "4i", 0.1103, 0, 0.541], ["La", "4i", 0.1119, 0, 0.2035], ["Mg", "4i", 0.2519, 0, 0.0975], ["Mg", "4i", 0.2521, 0, 0.4033], ["Sb", "2a", 0, 0, 0], ["Sb", "2d", 0, 0.5, 0.5], ["Sb", "4i", 0.0022, 0, 0.3342], ["Sb", "4i", 0.3295, 0, 0.6085], ["Sb", "4i", 0.33, 0, 0.9452], ["Sb", "4i", 0.3376, 0, 0.2785], ["Sb", "4i", 0.4981, 0, 0.8328]], "relaxed_in": "r²SCAN+rVV10", "starting_structure": "a guess, made by putting other elements into another crystal's structure, and relaxing or resizing it with learned potentials"}, "values": {"sites": {"Sb1": {"isomer_shift_mm_per_s": -0.89, "quadrupole_coupling_mm_per_s": 17.03, "Vzz_1e21_V_per_m2": -38.8, "asymmetry": 0.37, "Vzz_axis": "at 89° to its shortest bond (to Sb)"}, "Sb2": {"isomer_shift_mm_per_s": -0.89, "quadrupole_coupling_mm_per_s": 17.66, "Vzz_1e21_V_per_m2": -40.3, "asymmetry": 0.37, "Vzz_axis": "at 90° to its shortest bond (to Sb)"}, "Sb3": {"isomer_shift_mm_per_s": -0.87, "quadrupole_coupling_mm_per_s": 17.4, "Vzz_1e21_V_per_m2": -39.7, "asymmetry": 0.39, "Vzz_axis": "at 89° to its shortest bond (to Sb)"}, "Sb4": {"isomer_shift_mm_per_s": 1.2, "quadrupole_coupling_mm_per_s": -2.48, "Vzz_1e21_V_per_m2": 5.66, "asymmetry": 0.84, "Vzz_axis": "at 55° to its shortest bond (to Mg)"}, "Sb5": {"isomer_shift_mm_per_s": 1.21, "quadrupole_coupling_mm_per_s": -2.54, "Vzz_1e21_V_per_m2": 5.8, "asymmetry": 0.89, "Vzz_axis": "at 54° to its shortest bond (to Mg)"}, "Sb6": {"isomer_shift_mm_per_s": 1.25, "quadrupole_coupling_mm_per_s": 3.54, "Vzz_1e21_V_per_m2": -8.08, "asymmetry": 0.84, "Vzz_axis": "along b"}, "Sb7": {"isomer_shift_mm_per_s": -0.87, "quadrupole_coupling_mm_per_s": 17.08, "Vzz_1e21_V_per_m2": -39.0, "asymmetry": 0.39, "Vzz_axis": "at 90° to its shortest bond (to Sb)"}}, "mean_isomer_shift_mm_per_s": 0.17}, "ground_state": {"method": "r²SCAN+rVV10", "program": "dft", "energy_above_hull_meV_per_atom": 0, "magnetic_order": "none"}, "notes_on_the_results": {"notes": ["By Löwdin's projections, Sb2's valence shell holds 1.64 s and 3.41 p electrons, of which the p orbital along the axis of Vzz holds 1.39 electrons, and the two across it 1.01 each on average; Sb3's valence shell holds 1.64 s and 3.41 p electrons, of which the p orbital along the axis of Vzz holds 1.39 electrons, and the two across it 1.01 each on average; Sb7's valence shell holds 1.64 s and 3.42 p electrons, of which the p orbital along the axis of Vzz holds 1.39 electrons, and the two across it 1.01 each on average. These counts move charge from anions to cations, so they compare only between sites with like neighbours, and to about 0.03 electron. In our tests such counts followed large changes of a gradient, but not always those of about 10%. In a few test crystals an s electron was worth about −19 mm/s of shift, and a p electron +1."]}, "run_times": {"this_property": ["r²SCAN+rVV10 single point with electric field gradients, 2 runs (22 atoms): 47 s (144 k-points) and 66 s (320 k-points) on 16 vCPUs (Intel Xeon).", "r²SCAN+rVV10 single point (22 atoms, 144 k-points): 66 s on 16 vCPUs (Intel Xeon).", "Together these used 48 vCPU-minutes."]}}